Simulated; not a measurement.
{"formula": "CaCu2GeSe4", "space_group": "I-42m", "property": "elastic stiffness", "method": {"name": "r²SCAN, from the stresses under strains of about 1% with the atoms relaxed, at 0 K", "program": "dft", "known_error": "In our tests of r²SCAN on semiconductors and insulators without moments, the bulk modulus was typically 6% from the measured one (167 crystals), and the shear modulus 4%, mostly too high (57)."}, "notes": ["The constants are the independent ones, in Voigt's notation, with x along a and y in the plane of a and b.", "The first three moduli are a polycrystal's, as Hill's means of Reuss's and Voigt's bounds, and they give the sound speeds and the Debye temperature. The hydrostatic bulk modulus is a single crystal's, in the limit of zero pressure. The minimum conductivity is Cahill's estimate of what vibrations alone would carry in the same solid fully disordered, at high temperature, and isn't the crystal's.", "An elastically stable crystal can still have unstable vibrations.", "The remaining notes are on the crystal's structure and ground state.", "r²SCAN puts Cu's and Ag's filled d levels too high, so such a compound's gap is typically 0.6 to 1.1 eV too narrow, and can close."], "structure": {"cell": {"a": 6.147, "c": 10.146}, "sites": [["Ca", "2a", 0, 0, 0], ["Cu", "4d", 0, 0.5, 0.25], ["Ge", "2b", 0, 0, 0.5], ["Se", "8i", 0.2169, 0.2169, 0.3574]], "relaxed_in": "r²SCAN", "starting_structure": "a calculated one from the Alexandria database"}, "values": {"bulk_modulus_GPa": 53.7, "shear_modulus_GPa": 12.8, "young_modulus_GPa": 35.5, "poisson_ratio": 0.39, "elastically_stable": true, "elastic_constants_GPa": {"C11": 81.8, "C12": 58.2, "C13": 49.1, "C33": 49.0, "C44": 17.9, "C66": 15.5}, "density_g_per_cm3": 4.81, "hydrostatic_bulk_modulus_GPa": 49.0, "bulk_modulus_bounds_GPa": [49.0, 58.4], "shear_modulus_bounds_GPa": [11.5, 14.0], "universal_anisotropy_index": 1.3, "bulk_over_shear_modulus": 4.21, "young_moduli_along_x_y_z_GPa": [30.1, 30.1, 14.6], "linear_compressibilities_along_x_y_z_per_TPa": [-0.05, -0.05, 20.5], "longitudinal_sound_speed_km_per_s": 3.83, "transverse_sound_speed_km_per_s": 1.63, "mean_sound_speed_km_per_s": 1.84, "debye_temperature_K": 190, "minimum_lattice_thermal_conductivity_W_per_m_K": 0.47}, "ground_state": {"method": "r²SCAN", "program": "dft", "energy_above_hull_meV_per_atom": 85, "magnetic_order": "none"}, "run_times": {"this_property": ["r²SCAN relaxation in a fixed cell for the elastic constants, 2 runs (8 atoms, 5×5×5 k-mesh, 5 steps): 17 to 26 s each on 16 vCPUs (AMD EPYC).", "r²SCAN relaxation in a fixed cell for the elastic constants, 3 runs (8 atoms, 5×5×5 k-mesh): from 16 s (2 steps) to 45 s (5 steps) on 4 vCPUs (AMD EPYC), summing to 1.7 min.", "Together these used 18 vCPU-minutes."]}}